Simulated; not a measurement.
{"formula": "Na3Ca2NbSe6", "space_group": "C2/m", "property": "refractive index and optical absorption", "method": {"name": "r²SCAN+rVV10 by independent particles, moved to HSE06's gap, without excitons, local fields, phonons or spin–orbit coupling", "program": "dft", "known_error": "In our tests on 54 crystals with direct gaps over 1.2 eV, it missed the refractive index measured below the gap by 3% on average, while Abbe numbers were about a quarter too high, and absorption near the edge was often only half the measured."}, "notes": ["The onsets share the error of HSE06's gap. In our tests on 150 semiconductors to which it gave 1 to 4 eV, HSE06 missed the measured gap by 0.3 eV on average, and was up to about 1 eV too narrow in ionic ones."], "caution": "Some of these results are doubtful; see the notes after them.", "structure": {"cell": {"a": 7.036, "b": 12.19, "c": 7.169, "beta": 109.31}, "sites": [["Na", "2a", 0, 0, 0], ["Na", "4g", 0, 0.328, 0], ["Ca", "4h", 0, 0.1664, 0.5], ["Nb", "2d", 0, 0.5, 0.5], ["Se", "4i", 0.2748, 0, 0.7258], ["Se", "8j", 0.2281, 0.348, 0.7283]], "relaxed_in": "r²SCAN+rVV10", "starting_structure": "a calculated one from the Alexandria database"}, "values": {"refractive_index_at_long_wavelengths": 2.81, "electronic_permittivity": 7.88, "refractive_index_at_589_nm": 2.93, "refractive_index_at_589_nm_by_polarisation": {"at 8° from a": 2.85, "along b": 3.06, "nearly perpendicular to the ab plane": 2.94}, "birefringence_at_long_wavelengths": 0.162, "birefringence_at_589_nm": 0.208, "abbe_number": null, "onset_of_direct_absorption_at_1_per_μm_eV": 1.56, "onset_above_band_gap_eV": 0.27, "onset_of_direct_absorption_at_10_per_μm_eV": 1.74, "direct_absorption_at_589_nm_per_μm": 33, "efficiency_of_an_ideal_solar_cell_0.5_μm_thick_by_direct_absorption_percent": 25.5}, "ground_state": {"method": "r²SCAN+rVV10", "program": "dft", "energy_above_hull_meV_per_atom": 29, "magnetic_order": "none"}, "notes_on_the_results": {"notes": ["Every transition is moved up by 0.46 eV, which makes the least direct gap 1.45 eV, as in HSE06. The band gap in HSE06 is 1.30 eV, and without phonons nothing is absorbed between the two.", "The transition across r²SCAN+rVV10's least direct gap, at Γ, is weak: its Kane energy 2|p|²/m is 0.25 eV, as a mean over polarisations. That is summed over the 2 transitions within about 0.03 eV of the lowest. The first transition at that point whose mean Kane energy is 1 eV or more lies 0.16 eV higher.", "The polarisations' onsets lie close together: their spread, from where one reaches 1 per μm to where all do, is 0.04 eV.", "Up to 8 eV, the mean ε₂, smoothed by 0.1 eV, has peaks of 9.7 at 2.0 eV, 5.5 at 4.6 eV and 6.3 at 7.0 eV.", "Light of 589 nm lies above the direct gap, so the index there is the real part of a complex one, which we haven't tested and which can change fast with the wavelength. The mean index doesn't rise from 656 nm to 486, where it is 3.73 and 2.39, so it has no Abbe number.", "Sunlight (AM1.5G) offers 35.9 mA/cm² above the band gap of 1.30 eV, of which a film 500 nm thick on a mirror, with no reflection at its front, absorbs 27.9 by direct transitions. With only the radiative loss of a perfect absorber with that gap, a film's efficiency would be 25.5%.", "Spin–orbit coupling, which is left out, narrows the least direct gap by 0.16 eV, and may move the onsets by as much.", "The remaining notes are on the crystal's structure and ground state.", "At its size, the gap in r²SCAN+rVV10 is typically 20 to 40% too narrow, by our tests, and can be under half the real one."]}, "run_times": {"this_property": ["HSE06 single point with band energies (12 atoms, 4×4×4 k-mesh, bands at 1 k-point): 32 s on 16 vCPUs (Intel Xeon).", "HSE06 single point (12 atoms, 4×4×4 k-mesh): 30 s on 16 vCPUs (Intel Xeon).", "r²SCAN+rVV10 single point with independent-particle optics (12 atoms, 5×5×5 k-mesh, 147 bands, k·p interpolation between the k-points): 39 s on 16 vCPUs (AMD EPYC).", "r²SCAN+rVV10 single point with independent-particle optics (12 atoms, 5×5×5 k-mesh, 1 k-point for the optics, 34 empty bands): 27 s on 16 vCPUs (Intel Xeon).", "Together these used 34 vCPU-minutes."]}}